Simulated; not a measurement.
{"title": "A matched pair for the selective deposition of Mo: MoF₆, with no inhibitor, on Mo(110) and on Si₃N₄", "precursor": "MoF₆ [molybdenum hexafluoride]", "co-reactant": "H₂ [hydrogen]", "series": ["Selective deposition: MoF₆ [molybdenum hexafluoride], with no inhibitor, on two surfaces. The first is each member in turn, and the second is amorphous Si₃N₄ with 4.3 NH₂ and 4.3 NH per nm²", "Selective deposition: each precursor, with no inhibitor, on two surfaces. The first is bare Mo(110), and the second is amorphous Si₃N₄ with 4.3 NH₂ and 4.3 NH per nm²", "Selective deposition: MoF₆ [molybdenum hexafluoride], with no inhibitor, on two surfaces. The first is bare Mo(110), and the second is each member in turn"], "method": "Plane-wave PAW DFT, on periodic slabs. Learned potentials quenched any glass and proposed the poses and paths, and r²SCAN+rVV10 refined the lowest, so it gives the structures, bond lengths and charges. The other functionals' energies are single points on those structures, with hybrids only where the slab has a gap. A lower pose or path may exist, and only a few sorts of first reaction were searched.", "known_errors": "Such calculations failed our test of whether they predict a measured selectivity. A kinetic rule, which we fixed beforehand, turned their energies into a call of growth on one surface, on the other, or with no selectivity. It was right for 22 of 50 published cases (44%), where always saying “no selectivity” is right for 25. Of the 25 selective cases it got 6 and had 3 backwards, and it called 9 of the other 25 selective. Where all the functionals agreed it was right for 19 of 38. On 24 further cases it got 11, as does that same guess. This tests the slabs, the energies and that rule together, and says nothing of any one energy's accuracy. The simpler comparisons of rates that are given here weren't tested themselves, and neither they nor the methods' agreement should be read as a forecast of whether or where a film grows. Each surface is one small, ideal patch, which is taken to stay as it is. A rate is that of the most reactive site that was found, however scarce, so a face with few such sites can seem as reactive as one with many. Steps, grain boundaries, dirt, later reactions, the precursor's decomposition in the gas and the growth of nuclei are left out, so a ratio of first steps' rates isn't a film's selectivity. This method's transition states missed our check against measurements: r²SCAN+rVV10 put 18 of 19, mostly of small molecules on silicon and metals, lower against the gas than experiments do, and was off by 0.38 eV on average (76% of their mean size, or 3.7 decades in a rate at 250 °C), and rev-vdW-DF2 by 0.30 eV (59%). A second check judged r²SCAN+rVV10's mean errors by pass marks that we fixed beforehand. Its measurements are mostly of small molecules, and its desorptions mostly of weakly bound ones, near 200 K. The 55 free-energy barriers to desorption from metals were 22% off, mostly too high, which passes, but is no better than guessing one value for all (rev-vdW-DF2 was 30% off, mostly too low, and misses). Without Au and Ag r²SCAN+rVV10's error is 32%, which would miss. The 31 on bare oxides and graphite were 18% off, which passes (rev-vdW-DF2 was 29% off, and misses). The 20 prefactors of desorption were 1.5 decades off, mostly too high, which only just passes, but is no better than guessing one value for all. The 16 free-energy barriers to a first reaction on metals were 26% off, mostly too low, which misses (rev-vdW-DF2 was 26% off, mostly too low, and misses). The 14 free-energy barriers to a layer's decomposition on metals were 51% off, mostly too high, which misses, and is no better than guessing one value for all (rev-vdW-DF2 was 50% off, and misses). The worst was four times too high, in a perfect layer that left its fragments no free site, and 3 more layers gave no value. The 10 chances that a precursor reacts at a collision were 4.2 decades off, too high in 8, which misses, and is no better than guessing one value for all (rev-vdW-DF2 was 4.0 decades off, too high in 8, and misses). About half of those references are our estimates from the dose that saturates a face, whereas the calculation is for its best site. The 12 chances that H₂ or CH₄ reacts at a collision with a metal were 1.6 decades off, too high in 12, which passes (rev-vdW-DF2 was 1.0 decades off, too high in 10, and passes). The 43 full layers' densities were 27% off, which misses. On metals the outcome was right for 42 of 43 molecules that react on heating, and 18 of 27 that leave whole, which misses. Another 5 of its slowest cases hadn't ended. No rate was checked for a precursor of Mo, Ru or Hf, on a native oxide, or for any precursor on a layer. The Si₃N₄ slab isn't in its lowest form. The values here count from the slab as it was prepared, unless they say otherwise.", "definitions": "Energies are electronic ones, in eV, with no zero-point term. A binding energy, a top and a reaction energy count from the surface and the molecule apart, and are negative where they lie lower. A reaction's top is its highest saddle, or what stands in for one, and its products may lie higher still. Its barrier is that top above the whole molecule's bound state, as it's given. No barrier was searched between that state and the gas or a path's start, so the desorption barrier is taken as the binding's size. A reaction's values are those of the site where its path was followed, and its product may lie lower at another. A table of the fastest reaction's rates takes each method's own fastest at each temperature. A star marks what is bound to the surface, and ·H a molecule or ligand that has taken up a hydrogen.", "rates": {"about": "Rates are by transition-state theory, from each named method's energies on r²SCAN+rVV10's structures, with a value for each temperature. The spread is the range of the methods' logarithms. rev-vdW-DF2 and optB88-vdW are close kin, so their agreement shows little. Gases are ideal, with their translation, rigid rotation, symmetry number and spin. Calculated vibrations are r²SCAN+rVV10's harmonic ones, of the whole molecule and of the surface's light atoms that it engages. A small imaginary one counts as real, and any under 50 cm⁻¹ is raised to that. Estimated vibrations come from a rule of ours, which turns a gas's rigid motions into soft vibrations and is fitted to calculated ones, so their prefactors are only typical ones. On 919 calculated states, most of them outside that fit, it misses the free energy's thermal part by 12% on average (about 13-fold in a rate at 280 °C), and by far more with bulky ligands, so it's shifted to match a like calculated state where there is one. Every site is taken to cover 0.2 nm², to match the calculated one, to ignore its neighbours and to trap each molecule that strikes it while it's empty. Desorption follows from that by detailed balance. “At once” marks a constant over kT/h, about 10¹³ s⁻¹, where this theory fails and no spread is given. A reaction's rate is how fast an unreacted site is converted for good, if that were its only reaction. A product can fall back until its by-product leaves, or until a further step uses it up, which is assumed to take a second. Only the time that a site spends unreacted is counted, so a rate can exceed that step's. A reaction with no barrier, whose product lies below the bound molecule, is taken straight from the gas, with no wait as that molecule, so its rate is an upper limit. An H atom that splits off an arriving molecule on a metal is assumed not to return. The rate includes the wait for a molecule, so it can't exceed the collisions, and methods that all reach that limit may still differ on the barrier. Tunnelling, other conformers and a weakly bound molecule's free gliding are left out, so the spread isn't the whole error. These are single steps on an ideal face, and not rates of growth.", "celsius": [250, 400, 550], "pressures_Pa": {"precursor": 10, "co-reactant": 100}}, "surfaces": {"Mo(110)": {"is": "bare Mo(110)", "work_function_eV": {"r²SCAN+rVV10": 4.74}}, "Si₃N₄": {"is": "amorphous Si₃N₄ with 4.3 NH₂ and 4.3 NH per nm²", "note": "This is one patch of 1.2 nm² of one glass, whose sites differ from each other and from other patches'. Its top has tetrahedra that share an edge, which may be unusually reactive.", "slab's_band_edges_from_the_vacuum_eV": {"r²SCAN+rVV10": {"highest_filled": -4.53, "lowest_empty": -0.76}, "HSE06-D3(BJ)": {"highest_filled": -5.15, "lowest_empty": -0.75}}}}, "precursor_on_the_clean_surfaces": {"Mo(110)": {"cell": "1.12 nm², 64 atoms before the gas, 3×3 k-points and 570 eV", "whole_molecule": {"held_by": "4 bonds between its F and the face's Mo and 2 bonds between its Mo and the face's Mo", "shortest_distances_Å": {"its F to the face's Mo": 2.07, "its Mo to the face's Mo": 3.21}, "its_most_stretched_bond": "Mo–F, by 13%", "bader_charge_of_the_bound_molecule_e": -1.64, "binding_energy_eV": {"r²SCAN+rVV10": -3.39, "rev-vdW-DF2": -2.59, "optB88-vdW": -2.79, "spread": "0.80 eV (24%)"}, "vibrations": "calculated", "desorption": {"log10_prefactor_per_second_at_400_C": 15.7, "log10_rate_constant_per_second": {"r²SCAN+rVV10": [-15.9, -8.8, -4.3], "rev-vdW-DF2": [-8.1, -2.8, 0.6], "optB88-vdW": [-10.0, -4.3, -0.7], "spread": [7.8, 6.0, 4.9]}}}, "fastest_reaction_by_r²SCAN+rVV10_at_400_C": {"equation": "MoF₆ → MoF₄* + F* + F*", "doubts": ["Some of these results are doubtful; see the notes after them."], "sort": "a reaction in which its Mo–F bond parts", "bader_charge_of_the_gas's_atoms_at_its_end_e": -3.02, "reaction_energy_eV": {"r²SCAN+rVV10": -6.16, "rev-vdW-DF2": -5.26, "optB88-vdW": -5.4, "spread": "0.90 eV (15%)"}, "vibrations": "calculated", "notes_on_the_results": {"doubts": ["No barrier was found on the path to its product, so its rate is an upper limit.", "Its reaction energy is that of a lower form of the product, to which no way was calculated."]}}, "other_reactions": [{"equation": "MoF₆ → MoF₄* + F* + F*, in which further bonds part too", "doubts": ["Some of these results are doubtful; see the notes after them."], "r²SCAN+rVV10": {"reaction_energy_eV": -6.08}, "notes_on_the_results": {"doubts": ["Bonds other than its own changed too, and the energies include that.", "Its reaction energy is that of a lower form of the product, to which no way was calculated."]}}]}, "Si₃N₄": {"cell": "1.16 nm², 105 atoms before the gas, 1×1 k-points and 570 eV", "whole_molecule": {"held_by": "1 bond between its Mo and the face's N and 4 hydrogen bonds between its F and the face's H", "shortest_distances_Å": {"its Mo to the face's N": 2.32, "its F to the face's H": 2.12}, "bader_charge_of_the_bound_molecule_e": -0.38, "binding_energy_eV": {"r²SCAN+rVV10": -1.23, "rev-vdW-DF2": -0.95, "optB88-vdW": -1.14, "HSE06-D3(BJ)": -1.15, "spread": "0.28 eV (23%)"}, "vibrations": "calculated", "desorption": {"log10_prefactor_per_second_at_400_C": 17.3, "log10_rate_constant_per_second": {"r²SCAN+rVV10": [7.0, 9.3, 10.8], "rev-vdW-DF2": [9.7, 11.4, 12.5], "optB88-vdW": [7.9, 10.0, 11.3], "HSE06-D3(BJ)": [7.8, 9.9, 11.3], "spread": [2.7, 2.1, 1.7]}}}, "fastest_reaction_by_r²SCAN+rVV10_at_400_C": {"equation": "N–H* + MoF₆ → N–MoF₅* + HF", "doubts": ["Some of these results are doubtful; see the notes after them."], "sort": "exchange of its F with the face's N–H", "lengths_at_its_top_Å": {"N–H, parting": 1.43, "Mo–F, parting": 1.9, "Mo–N, forming": 2.2}, "barrier_eV": {"r²SCAN+rVV10": 0.59, "rev-vdW-DF2": 0.58, "optB88-vdW": 0.62, "HSE06-D3(BJ)": 0.6, "spread": "0.04 eV (7%)"}, "reaction_energy_with_the_by_product_in_the_gas_eV": {"r²SCAN+rVV10": -0.37, "rev-vdW-DF2": -0.33, "optB88-vdW": -0.47, "HSE06-D3(BJ)": -0.64, "spread": "0.31 eV (84%)"}, "desorption_barrier_of_the_by_product_eV": {"r²SCAN+rVV10": 0.44, "rev-vdW-DF2": 0.39, "optB88-vdW": 0.44, "HSE06-D3(BJ)": 0.35, "spread": "0.09 eV (20%)"}, "vibrations": "calculated", "log10_prefactor_per_second_at_400_C": 12.1, "notes_on_the_results": {"doubts": ["Another proposed path, which might be lower, came to nothing in DFT."]}}, "other_reactions": [{"equation": "MoF₆ → MoF₅* + F*, opening one of the face's Si–N bonds", "r²SCAN+rVV10": {"reaction_energy_eV": -1.85}, "notes_on_the_results": {"doubts": ["At 400 °C its product mostly falls back."]}}]}}, "co_reactant_on_the_clean_surface": {"Mo(110)": {"cell": "1.12 nm², 64 atoms before the gas, 3×3 k-points and 510 eV", "whole_molecule": {"held_by": "2 bonds between its H and the face's Mo", "shortest_distances_Å": {"its H to the face's Mo": 1.88}, "its_most_stretched_bond": "H–H, by 17%", "bader_charge_of_the_bound_molecule_e": -0.17, "binding_energy_eV": {"r²SCAN+rVV10": -0.5, "rev-vdW-DF2": -0.4, "optB88-vdW": -0.35, "spread": "0.15 eV (30%)"}, "vibrations": "calculated", "desorption": {"log10_prefactor_per_second_at_400_C": 14.4, "log10_rate_constant_per_second": {"r²SCAN+rVV10": [10.2, 11.2, 11.7], "rev-vdW-DF2": [11.1, 11.9, 12.3], "optB88-vdW": [11.6, 12.3, 12.6], "spread": [1.4, 1.1, 0.9]}}}, "fastest_reaction_by_r²SCAN+rVV10_at_400_C": {"equation": "H₂ → H* + H*", "doubts": ["Some of these results are doubtful; see the notes after them."], "sort": "scission of its H–H bond", "lengths_at_its_top_Å": {"H–H, parting": 1.06}, "bader_charge_of_the_gas's_atoms_at_its_end_e": -0.98, "barrier_eV": {"r²SCAN+rVV10": 0.05, "rev-vdW-DF2": 0.07, "optB88-vdW": 0.08, "spread": "0.03 eV"}, "top_eV": {"r²SCAN+rVV10": -0.45, "rev-vdW-DF2": -0.34, "optB88-vdW": -0.27, "spread": "0.18 eV (40%)"}, "reaction_energy_eV": {"r²SCAN+rVV10": -1.62, "rev-vdW-DF2": -1.41, "optB88-vdW": -1.33, "spread": "0.29 eV (18%)"}, "vibrations": "calculated", "log10_prefactor_per_second_at_400_C": 13.0, "notes_on_the_results": {"doubts": ["By r²SCAN+rVV10 at 400 °C its H could return within a second, so its rate holds only if that H is carried off."]}}, "log10_rate_of_the_fastest_reaction_per_site_per_second": {"r²SCAN+rVV10": [6.2, 6.2, 6.1], "rev-vdW-DF2": [6.2, 6.1, 6.0], "optB88-vdW": [6.2, 6.0, 5.9], "spread": [0.0, 0.2, 0.2]}}}, "co_reactant_on_what_the_precursor_leaves_at_250_C": {"Si₃N₄": {"the_fragment": "It's the product of N–H* + MoF₆ → N–MoF₅* + HF. The fragment is taken as given. By r²SCAN+rVV10 at 250 °C and 10 Pa it forms at 10^4.0 s⁻¹ for each site. That first reaction has doubts of its own. An atom that is called the face's may be the fragment's.", "cell": "1.16 nm², 110 atoms before the gas, 1×1 k-points and 570 eV", "whole_molecule": {"held_by": "no bond or hydrogen bond, going by distances", "shortest_distances_Å": {"its H to the face's Si": 3.14}, "bader_charge_of_the_bound_molecule_e": 0.0, "binding_energy_eV": {"r²SCAN+rVV10": -0.08, "rev-vdW-DF2": -0.09, "optB88-vdW": -0.11, "HSE06-D3(BJ)": -0.1, "spread": "0.03 eV"}, "vibrations": "calculated", "desorption": {"log10_prefactor_per_second_at_400_C": 12.4, "log10_rate_constant_per_second": {"r²SCAN+rVV10": [12.7, 12.6, 12.6], "rev-vdW-DF2": [12.6, 12.6, 12.5], "optB88-vdW": [12.4, 12.4, 12.4], "HSE06-D3(BJ)": [12.5, 12.5, 12.4], "spread": [0.3, 0.2, 0.2]}}}, "fastest_reaction_by_r²SCAN+rVV10_at_400_C": {"equation": "MoF₅* + H₂ → MoHF₄* + HF", "doubts": ["Some of these results are doubtful; see the notes after them."], "sort": "transfer of its hydrogen to the fragment's F", "lengths_at_its_top_Å": {"H–H, parting": 2.05, "Mo–F, parting": 3.18, "Mo–H, forming": 1.65}, "barrier_eV": {"r²SCAN+rVV10": 0.89, "rev-vdW-DF2": 0.95, "optB88-vdW": 1.01, "HSE06-D3(BJ)": 0.98, "spread": "0.12 eV (13%)"}, "top_eV": {"r²SCAN+rVV10": 0.81, "rev-vdW-DF2": 0.86, "optB88-vdW": 0.9, "HSE06-D3(BJ)": 0.88, "spread": "0.09 eV (11%)"}, "reaction_energy_with_the_by_product_in_the_gas_eV": {"r²SCAN+rVV10": 1.25, "rev-vdW-DF2": 1.23, "optB88-vdW": 1.31, "HSE06-D3(BJ)": 0.86, "spread": "0.45 eV (36%)"}, "the_same_with_the_product_settled_to_a_lower_form_which_the_rates_do_not_use_eV": {"r²SCAN+rVV10": 1.02, "rev-vdW-DF2": 0.99, "optB88-vdW": 1.09, "HSE06-D3(BJ)": 0.54, "spread": "0.55 eV (54%)"}, "desorption_barrier_of_the_by_product_eV": {"r²SCAN+rVV10": 0.64, "rev-vdW-DF2": 0.59, "optB88-vdW": 0.63, "HSE06-D3(BJ)": 0.6, "spread": "0.05 eV (8%)"}, "vibrations": "calculated", "log10_prefactor_per_second_at_400_C": 9.0, "notes_on_the_results": {"doubts": ["Its saddle is very loose, or another motion's."]}}, "log10_rate_of_the_fastest_reaction_per_site_per_second": {"r²SCAN+rVV10": [-6.8, -4.6, -3.3], "rev-vdW-DF2": [-7.2, -5.0, -3.6], "optB88-vdW": [-7.6, -5.2, -3.8], "HSE06-D3(BJ)": [-7.3, -5.1, -3.7], "spread": [0.8, 0.6, 0.5]}}}, "comparison": {"about": "These are calculated steps on ideal slabs, and no forecast of whether or where a film grows, even where the methods agree. A rule that we built on such steps called 22 of 50 published cases of selective deposition rightly (44%), where always saying “no selectivity” gets 25. What follows comes from the same states as the rates above. The precursor's uptake is how often an empty site gains it for at least a second. Where the bound molecule stays that long, every collision is assumed to count, less any that a calculated saddle before that state turns back. Otherwise it's the collisions times the chance of its likeliest reaction that leaves its central atom there. It has a range where a product can fall back or carry that atom off, or where the whole molecule, if it ignored its neighbours, would fill most sites but leaves within a second, as the further step that uses that state up takes a second or no time. Where r²SCAN+rVV10 has a by-product leave within that second, its calculated exit is the further step, and gives no range.", "log10_of_the_precursor's_uptake_on_Mo(110)_over_that_on_Si₃N₄": {"r²SCAN+rVV10": [0.2, 1.0, 1.7], "rev-vdW-DF2": [2.2, 2.9, 3.3], "optB88-vdW": [0.5, 1.8, "1.4 to 2.4"], "spread": [2.0, 1.9, 1.9]}, "at_400_C": "By r²SCAN+rVV10, on Mo(110) the precursor binds by 3.4 eV and stays, and is assumed to be taken up at every collision, which is an upper limit, as any barrier on its way in is left out. On Si₃N₄ the precursor is taken up by reacting (N–H* + MoF₆ → N–MoF₅* + HF), at about 10^3 s⁻¹. Its calculated uptake is at least tenfold faster on Mo(110) by all 3 methods. It's over 1 s⁻¹ on both by all 3 methods."}, "run_times": {"about": "Measured hours of all the calculations that this pair draws on, most of which other records share. A card is a GPU.", "programs": ["dft", "dft", "PET-MAD-S 1.6.0", "simple-dftd3 1.7"], "r²SCAN+rVV10": {"core_hours": 1022.74}, "rev-vdW-DF2": {"core_hours": 46.46}, "optB88-vdW": {"core_hours": 57.99}, "HSE06-D3(BJ)": {"core_hours": 2.89, "card_hours": 0.09}, "searches, and other runs": {"core_hours": 148.43, "card_hours": 0.1}}}